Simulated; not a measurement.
{"step": "AlH(acac)* → AlH* + acac*", "abbreviations": {"acac": "acetylacetonate, C5H7O2"}, "face": "IrAl(110)", "about": "Part of a network of reactions for the thermal atomic layer deposition of IrAl on itself. The slab was cut from the crystal at rev-vdW-DF2's lattice (a = 3.006 Å), and is 6.5 Å thick, with its lowest 50% of atoms held and Al and Ir outermost. In rev-vdW-DF2 it had the lowest surface energy, by only 1 to 3%, of 8 endings of 5 low-index faces that aren't polar, each in its smallest cell, at chemical potentials midway between those of the film's equilibria with its two neighbouring solids. In rev-vdW-DF2's tests of this slab with Cl, CO and an adatom, a finer k-mesh than the energies' moved an energy of adsorption by up to 0.04 eV (2.2%), a wider cell (where the site was the same) by 0.02 eV (1.0%), and more held layers by 0.08 eV (4.1%), where the percentages are of those energies' mean size.", "method": "Plane-wave PAW DFT in our DFT code. rev-vdW-DF2 made the structures and vibrations, from starts that learned potentials proposed, and r²SCAN+rVV10, optB88-vdW and RPBE are single points on those structures. optB88-vdW is close kin to rev-vdW-DF2, so their agreement shows little, and RPBE has no dispersion, so it binds large fragments too weakly. A star marks what is adsorbed. Each fragment is alone in its cell on a clean face, where a film that grows is crowded and rough. Energies are electronic, with no zero-point energy unless they say so. The slab is Al32Ir32, with its lowest 32 atoms held, in a cell of 1.02 nm² by 25 Å, with a dipole correction. Its k-mesh is 2×2 shifted for structures and 3×3 for energies, which are extrapolated from a Gaussian smearing of 0.2 eV. Each energy had a search for lower electronic states. rev-vdW-DF2's also tested for a magnet, and the other methods have spin only where it found one. Wavenumbers are with the slab held still, so by the reduced mass the stretch of a bond to one of its atoms is too low, by up to about half where that atom is much the lighter. Reactants and products are each at their lowest found, and apart, from runs that aren't among those timed here. Atoms count as bonded within 1.22 times the sum of their covalent radii plus 0.1 Å, and hollows of different stacking aren't told apart.", "search": "The learned potential PET-MAD began 32 scans, and refined the lowest, which it also tried at 24 other places. Another learned potential climbed from 32 copies of the lowest tops. A second search began from a low pose of AlH(acac)* that DFT had relaxed. DFT tried 2 of the lowest paths, and a lower one may exist. Moves between sites and conformers are taken to be faster than the step. One calculator jumped between all these structures, which is the likely cause of any warning on its trajectory's energy.", "known_errors": ["Against 15 barriers of small molecules on Ru, Rh, Ir and NiAl, derived from measurements (three are those of functionals that match molecular beams, one of them RPBE), the mean absolute error was 0.41 eV (46% of the mean size) in rev-vdW-DF2, 0.50 (55%) in r²SCAN+rVV10, 0.35 (39%) in optB88-vdW and 0.16 (18%) in RPBE. On average rev-vdW-DF2 put the 7 from the gas 0.56 eV (77%) too low, the 5 splittings on the surface 0.29 eV (31%) too low and the 3 recombinations 0.28 eV (22%) too high. In rev-vdW-DF2, 29 differences between them of over 0.2 eV (0.87 on average) were 58% off, and 86% had the right sign. So rev-vdW-DF2 missed our pass mark (0.2 eV and 25%, with differences under 50% off and 85% right in sign). RPBE met it. Trends between faces are barely tested. No measured case had a halogen, a precursor or a large ligand, or was on Mo or a silicide.", "In all 26 whole reactions that were checked against tabulated enthalpies (of metal halides, carbonyls and RuO₄), all four methods put the way from the gaseous precursor to the film too far uphill, by a mean 1.6 to 1.9 eV a molecule (47% to 57% of the mean size). Their spread doesn't show this error, and how it's shared among the steps is unknown.", "A random 162 steps were searched again on PET-MAD alone, about three times as hard and from another seed. In rev-vdW-DF2 its top was over 0.1 eV lower (about 14% of a typical barrier) in 24, and that much higher in 11. Only 10 of the lower ones were converged saddles that lead to the products, and those were at most 0.5 eV lower.", "As a test of the program alone, VASP made r²SCAN+rVV10 single points on the same structures for 1099 steps of smaller fragments without spin. Its barriers differed from our DFT code's by a mean 0.004 eV (0.6% of their mean size), and by at most 0.03."], "outcome": "The top is a saddle that was converged on DFT's forces, with a negative curvature along its mode. DFT relaxations from its two sides gave the structures before and after it. Those could stop at 0.05 eV/Å, so either may be a shelf and no true minimum.", "top_above_the_reactants_eV": {"rev-vdW-DF2": 1.96, "r²SCAN+rVV10": 2.28, "optB88-vdW": 1.84, "RPBE": 3.06, "range": "1.22 eV, 53% of their mean size (0.44 eV without RPBE)"}, "reaction_energy_eV": {"rev-vdW-DF2": 1.48, "r²SCAN+rVV10": 1.62, "optB88-vdW": 1.54, "RPBE": 2.38, "range": "0.90 eV, 51% of their mean size (0.14 eV without RPBE)", "signs": "agree"}, "rates": {"about": "By transition-state theory, at kT/h over the highest in free energy of the top and the two sides, with no tunnelling, diffusion or count of equivalent paths. Where two fragments meet, a constant is per site, and is to be multiplied by both coverages. The adsorbate's atoms vibrate harmonically on a rigid slab, with imaginary modes and those under 50 cm⁻¹ raised to that, which understates the entropy of what is loosely bound.", "°C": [200, 300, 400], "forward": {"rev-vdW-DF2_zero_point_change_to_the_top_eV": -0.07, "rev-vdW-DF2_prefactor_over_the_top_at_300_°C_per_s": "1.5e+10", "log10_rate_constant_per_s": {"rev-vdW-DF2": [-10.0, -6.5, -4.0], "r²SCAN+rVV10": [-13.4, -9.3, -6.4], "optB88-vdW": [-8.7, -5.4, -3.1], "RPBE": [-21.7, -16.2, -12.3], "range": [13.0, 10.8, 9.2], "range_without_RPBE": [4.7, 3.9, 3.3]}}, "backward": {"rev-vdW-DF2_zero_point_change_to_the_top_eV": -0.01, "rev-vdW-DF2_prefactor_over_the_top_at_300_°C_per_s": "7.8e+11", "log10_rate_constant_per_s": {"rev-vdW-DF2": [6.8, 7.7, 8.3], "r²SCAN+rVV10": [4.9, 6.1, 6.9], "optB88-vdW": [8.8, 9.3, 9.7], "RPBE": [4.7, 6.0, 6.8], "range": [4.1, 3.3, 2.9], "range_without_RPBE": [3.9, 3.2, 2.8]}}}, "in_rev-vdW-DF2": {"apart": {"AlH(acac)*": "Al to 2 Al and 2 Ir; H to 1 Ir", "AlH*": "Al to 2 Al and 2 Ir", "acac*": "C to 1 Ir (×2); O to 1 Al and 1 Ir; O to 1 Al"}, "along_the_path": {"before": {"eV_against_the_top_on_the_structures_mesh": -0.12, "parting_Al1–O7_Å": 2.15, "bonded": "Al to 3 Al and 2 Ir; C to 1 Ir (×3); O to 1 Al; O to 2 Al"}, "top": {"eV_against_the_top_on_the_structures_mesh": 0.0, "parting_Al1–O7_Å": 2.74, "bonded": "Al to 2 Al and 2 Ir; C to 1 Ir (×3); O to 1 Al; O to 2 Al"}, "after": {"eV_against_the_top_on_the_structures_mesh": -0.03, "parting_Al1–O7_Å": 2.98, "bonded": "Al to 2 Al and 2 Ir; C to 1 Ir (×3); O to 1 Al; O to 2 Al"}}, "at_the_top": {"bonds_to_the_slab_Å": {"Al1–Ir(s)": [2.46, 2.49], "Al1–Al(s)": [2.86, 2.98], "C6–Ir(s)": [2.21], "O7–Al(s)": [1.8], "C8–Ir(s)": [2.49], "C10–Ir(s)": [2.13], "O15–Al(s)": [1.86, 2.01]}, "own_bonds_Å": {"C2–C6": 1.52, "C6–O7": 1.4, "C6–C8": 1.46, "C8–C10": 1.45, "C10–C11": 1.52, "C10–O15": 1.44, "Al1–H16": 1.59}, "bader_charge_e": -0.66, "bader_charges_e": {"Al1": 1.92, "C2": 0.04, "C6": 0.44, "O7": -1.34, "C8": -0.1, "C10": 0.33, "C11": 0.04, "O15": -1.39}, "work_function_eV": {"clean": 5.22, "with_it": 4.61}, "d_band_centre_of_the_bonded_atoms_when_clean_eV": -1.69, "largest_move_of_a_slab_atom_Å": 1.4, "wavenumbers_cm-1": "17 124 175 182 188 193 210 254 260 265 272 286 331 344 381 423 462 477 494 534 588 692 753 811 918 941 992 1013 1024 1030 1125 1188 1221 1349 1352 1372 1419 1420 1424 1426 1858 2913 2914 2983 2995 3012 3024 3040", "structure_Å": "Al1 0.00 0.00 1.80; C2 2.88 -2.91 2.96; H3 3.15 -1.87 2.75; H4 3.79 -3.52 2.92; H5 2.46 -2.96 3.98; C6 1.83 -3.40 1.98; O7 0.67 -2.64 2.10; C8 1.64 -4.85 1.93; H9 2.48 -5.42 2.35; C10 0.41 -5.61 1.87; C11 0.26 -6.72 2.89; H12 0.02 -6.28 3.88; H13 1.18 -7.30 2.99; H14 -0.55 -7.41 2.61; O15 -0.83 -4.89 1.74; H16 -0.10 0.10 3.39; Al(s) -1.84 1.36 -0.10; Al(s) 1.69 -1.17 -0.18; Ir(s) -1.02 -1.02 -0.19; Ir(s) 0.81 1.31 -0.15; Ir(s) 2.62 -3.59 -0.08; Al(s) -0.78 -3.12 1.15; Ir(s) 0.97 -6.11 -0.12; Al(s) -1.68 -5.78 0.16"}}, "doubts": ["Some of these results are doubtful; see the notes after them."], "notes_on_the_results": {"doubts": ["AlH(acac)* is 0.52 eV higher in rev-vdW-DF2 in the lowest pose found with no bond past the usual limit.", "On a rigid slab the saddle has no imaginary mode, so its lowest one is left out of the rates.", "The top moves an atom of the slab by 1.4 Å, so it doesn't simply lie on the face as that was cut."]}, "run_times": ["a search for a fragment's poses with the learned potential PET-MAD (80 atoms): 492 s on 16 vCPUs (AMD EPYC).", "a search for a step's saddles with the learned potential PET-MAD, 2 runs (80 atoms): 1,145 to 2,812 s each on 16 vCPUs (AMD EPYC, Intel Xeon).", "rev-vdW-DF2 search for a saddle and its ends in our DFT code, with the learned potential PET-MAD choosing the steps, 3 runs (80 atoms): 286 to 848 s each on 16 vCPUs (AMD EPYC, Intel Xeon).", "rev-vdW-DF2 relaxation of a slab in our DFT code (64 atoms): 18 s on 16 vCPUs (AMD EPYC).", "rev-vdW-DF2 single point on a slab in our DFT code, with a search for lower electronic states, 3 runs (64 to 80 atoms): 13 to 730 s each on 16 vCPUs (AMD EPYC, Intel Xeon).", "r²SCAN+rVV10 single point on a slab in our DFT code, with a search for lower electronic states, 2 runs (64 to 80 atoms): 79 to 312 s each on 16 vCPUs (AMD EPYC, Intel Xeon).", "optB88-vdW single point on a slab in our DFT code, with a search for lower electronic states, 2 runs (64 to 80 atoms): 30 to 59 s each on 16 vCPUs (AMD EPYC, Intel Xeon).", "RPBE single point on a slab in our DFT code, with a search for lower electronic states, 2 runs (64 to 80 atoms): 19 to 26 s each on 16 vCPUs (AMD EPYC).", "searches for saddles and their ends with a learned potential, and not DFT (80 atoms): 8 s on one shared H100.", "rev-vdW-DF2 force constants of an adsorbate by finite differences in our DFT code, 3 runs (80 atoms): 328 to 976 s each on 16 vCPUs (AMD EPYC, Intel Xeon)."]}